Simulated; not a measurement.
{"step": "TaH3* → TaH2* + H*", "face": "ε-TaN(10-11)", "about": "Part of a network of reactions for the thermal atomic layer deposition of TaN on itself. The slab was cut from the crystal at rev-vdW-DF2's lattice (a = 5.210, c = 2.913 Å), and is 9.2 Å thick, with its lowest 58% of atoms held and N outermost. In rev-vdW-DF2 it had the lowest surface energy of 12 endings with the film's own formula, of 4 low-index faces that aren't polar, each in its smallest cell. In rev-vdW-DF2's tests of this slab with Cl, CO and an adatom, a finer k-mesh than the energies' moved an energy of adsorption by up to 0.02 eV (0.7%), a wider cell (where the site was the same) by 0.006 eV (0.3%), and more held layers by 0.03 eV (1.1%), where the percentages are of those energies' mean size. Vibrations are taken on a rigid slab, so by the reduced mass the stretch of a bond to one of its N, other than H's, can be a quarter or more too low. The film is taken to be this form of the crystal, though it may grow in another, or be amorphous.", "method": "Plane-wave PAW DFT in our DFT code. rev-vdW-DF2 made the structures and vibrations, from starts that learned potentials proposed, and r²SCAN+rVV10, optB88-vdW and RPBE are single points on those structures. optB88-vdW is close kin to rev-vdW-DF2, so their agreement shows little, and RPBE has no dispersion, so it binds large fragments too weakly. A star marks what is adsorbed. Each fragment is alone in its cell on a clean face, where a film that grows is crowded and rough. Energies are electronic, with no zero-point energy unless they say so. The slab is Ta48N48, with its lowest 56 atoms held, in a cell of 1.12 nm² by 25 Å, with a dipole correction. Its k-mesh is 2×2 shifted for structures and 3×3 shifted for energies, which are extrapolated from a Gaussian smearing of 0.2 eV. Each energy had a search for lower electronic states. rev-vdW-DF2's also tested for a magnet, and the other methods have spin only where it found one. Wavenumbers are with the slab held still, so by the reduced mass the stretch of a bond to one of its atoms is too low, by up to about half where that atom is much the lighter. Reactants and products are each at their lowest found, and apart, from runs that aren't among those timed here. Atoms count as bonded within 1.22 times the sum of their covalent radii plus 0.1 Å, and hollows of different stacking aren't told apart.", "search": "The learned potential PET-MAD began 18 scans and 40 guesses with the bonds half made, and refined the lowest, which it also tried at 24 other places. Another learned potential climbed from 32 copies of the lowest tops. DFT tried 4 of the lowest paths, and a lower one may exist. Moves between sites and conformers are taken to be faster than the step. One calculator jumped between all these structures, which is the likely cause of any warning on its trajectory's energy.", "known_errors": ["Against 15 barriers of small molecules on Ru, Rh, Ir and NiAl, derived from measurements (three are those of functionals that match molecular beams, one of them RPBE), the mean absolute error was 0.41 eV (46% of the mean size) in rev-vdW-DF2, 0.50 (55%) in r²SCAN+rVV10, 0.35 (39%) in optB88-vdW and 0.16 (18%) in RPBE. On average rev-vdW-DF2 put the 7 from the gas 0.56 eV (77%) too low, the 5 splittings on the surface 0.29 eV (31%) too low and the 3 recombinations 0.28 eV (22%) too high. In rev-vdW-DF2, 29 differences between them of over 0.2 eV (0.87 on average) were 58% off, and 86% had the right sign. So rev-vdW-DF2 missed our pass mark (0.2 eV and 25%, with differences under 50% off and 85% right in sign). RPBE met it. Trends between faces are barely tested. No measured case had a halogen, a precursor or a large ligand, or was on Mo or a silicide.", "In all 26 whole reactions that were checked against tabulated enthalpies (of metal halides, carbonyls and RuO₄), all four methods put the way from the gaseous precursor to the film too far uphill, by a mean 1.6 to 1.9 eV a molecule (47% to 57% of the mean size). Their spread doesn't show this error, and how it's shared among the steps is unknown.", "A random 162 steps were searched again on PET-MAD alone, about three times as hard and from another seed. In rev-vdW-DF2 its top was over 0.1 eV lower (about 14% of a typical barrier) in 24, and that much higher in 11. Only 10 of the lower ones were converged saddles that lead to the products, and those were at most 0.5 eV lower.", "As a test of the program alone, VASP made r²SCAN+rVV10 single points on the same structures for 1099 steps of smaller fragments without spin. Its barriers differed from our DFT code's by a mean 0.004 eV (0.6% of their mean size), and by at most 0.03."], "outcome": "The top is a saddle that was converged on DFT's forces, with a negative curvature along its mode. DFT relaxations from its two sides gave the structures before and after it. Those could stop at 0.05 eV/Å, so either may be a shelf and no true minimum.", "top_above_the_reactants_eV": {"rev-vdW-DF2": 0.56, "r²SCAN+rVV10": 0.7, "optB88-vdW": 0.62, "RPBE": 0.69, "range": "0.14 eV, 22% of their mean size (0.14 eV without RPBE)"}, "reaction_energy_eV": {"rev-vdW-DF2": -0.3, "r²SCAN+rVV10": -0.23, "optB88-vdW": -0.26, "RPBE": -0.15, "range": "0.15 eV, 64% of their mean size (0.07 eV without RPBE)", "signs": "agree"}, "rates": {"about": "By transition-state theory, at kT/h over the highest in free energy of the top and the two sides, with no tunnelling, diffusion or count of equivalent paths. Where two fragments meet, a constant is per site, and is to be multiplied by both coverages. The adsorbate's atoms vibrate harmonically on a rigid slab, with imaginary modes and those under 50 cm⁻¹ raised to that, which understates the entropy of what is loosely bound.", "°C": [200, 300, 400], "forward": {"rev-vdW-DF2_zero_point_change_to_the_top_eV": -0.05, "rev-vdW-DF2_prefactor_over_the_top_at_300_°C_per_s": "4.7e+12", "log10_rate_constant_per_s": {"rev-vdW-DF2": [7.3, 8.2, 8.9], "r²SCAN+rVV10": [5.8, 7.0, 7.9], "optB88-vdW": [6.7, 7.7, 8.5], "RPBE": [5.9, 7.1, 7.9], "range": [1.5, 1.2, 1.0], "range_without_RPBE": [1.5, 1.2, 1.0]}}, "backward": {"rev-vdW-DF2_zero_point_change_to_the_top_eV": -0.08, "rev-vdW-DF2_prefactor_over_the_top_at_300_°C_per_s": "1.1e+13", "log10_rate_constant_per_s": {"rev-vdW-DF2": [4.7, 6.2, 7.3], "r²SCAN+rVV10": [3.9, 5.6, 6.7], "optB88-vdW": [4.5, 6.0, 7.1], "RPBE": [4.9, 6.4, 7.4], "range": [1.0, 0.8, 0.7], "range_without_RPBE": [0.8, 0.6, 0.6]}}}, "in_rev-vdW-DF2": {"apart": {"TaH3*": "Ta to 2 N and 4 Ta; H to 1 Ta (×2)", "TaH2*": "Ta to 2 N and 4 Ta; H to 1 Ta (×2)", "H*": "H to 2 Ta"}, "along_the_path": {"before": {"eV_against_the_top_on_the_structures_mesh": -0.23, "parting_Ta1–H4_Å": 1.98, "bonded": "Ta to 2 N and 4 Ta; H to 1 Ta (×2); H to 2 Ta"}, "top": {"eV_against_the_top_on_the_structures_mesh": 0.0, "parting_Ta1–H4_Å": 2.75, "bonded": "Ta to 2 N and 4 Ta; H to 1 Ta (×2); H to 2 Ta"}, "after": {"eV_against_the_top_on_the_structures_mesh": -0.67, "parting_Ta1–H4_Å": 3.79, "bonded": "Ta to 2 N and 4 Ta; H to 1 Ta (×2); H to 2 Ta"}}, "at_the_top": {"bonds_to_the_slab_Å": {"Ta1–N(s)": [2.01, 2.02], "Ta1–Ta(s)": [2.74, 2.88, 3.16, 3.16], "H2–Ta(s)": [1.93], "H3–Ta(s)": [2.0], "H4–Ta(s)": [2.1, 2.11]}, "own_bonds_Å": {"Ta1–H2": 1.9, "Ta1–H3": 1.92}, "bader_charge_e": -0.01, "bader_charges_e": {"Ta1": 1.47, "H2": -0.49, "H3": -0.51, "H4": -0.47}, "work_function_eV": {"clean": 4.28, "with_it": 3.91}, "d_band_centre_of_the_bonded_atoms_when_clean_eV": 0.95, "largest_move_of_a_slab_atom_Å": 0.22, "wavenumbers_cm-1": "551i 101 155 191 540 643 770 1044 1082 1251 1402 1421", "structure_Å": "Ta1 0.00 0.00 0.92; H2 1.84 0.25 1.30; H3 0.18 1.90 1.10; H4 1.96 -1.87 0.43; Ta(s) -1.61 0.05 -1.29; Ta(s) 0.42 -2.60 -0.82; Ta(s) 0.33 2.66 -0.74; N(s) 0.46 0.61 -0.93; Ta(s) 2.51 -0.06 -0.49; N(s) -1.11 -1.53 0.20"}}, "run_times": ["a search for a fragment's poses with the learned potential PET-MAD (100 atoms): 160 s on 16 vCPUs (AMD EPYC).", "a search for a step's saddles with the learned potential PET-MAD (100 atoms): 765 s on 16 vCPUs (Intel Xeon).", "rev-vdW-DF2 search for a saddle and its ends in our DFT code, with the learned potential PET-MAD choosing the steps, 2 runs (100 atoms): 1,310 to 1,926 s each on 16 vCPUs (Intel Xeon).", "rev-vdW-DF2 relaxation of a slab in our DFT code (96 atoms): 72 s on 16 vCPUs (AMD EPYC).", "rev-vdW-DF2 single point on a slab in our DFT code, with a search for lower electronic states, 3 runs (96 to 100 atoms): 51 to 1,159 s each on 16 vCPUs (Intel Xeon).", "r²SCAN+rVV10 single point on a slab in our DFT code, with a search for lower electronic states, 2 runs (96 to 100 atoms): 390 to 514 s each on 16 vCPUs (Intel Xeon).", "optB88-vdW single point on a slab in our DFT code, with a search for lower electronic states, 2 runs (96 to 100 atoms): 78 to 120 s each on 16 vCPUs (AMD EPYC).", "RPBE single point on a slab in our DFT code, with a search for lower electronic states, 2 runs (96 to 100 atoms): 114 to 153 s each on 16 vCPUs (AMD EPYC, Intel Xeon).", "searches for saddles and their ends with a learned potential, and not DFT (100 atoms): 24 s on one shared H100.", "rev-vdW-DF2 force constants of an adsorbate by finite differences in our DFT code (100 atoms): 559 s on 16 vCPUs (AMD EPYC)."]}